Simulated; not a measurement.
{"material": "R-3m As(0001) on Cmcm ZrSi₂(001)", "family": "joints between two conductors", "design": {"substrate": "ZrSi2", "film": "As", "fit": 1}, "method": "One abrupt interface between two stoichiometric slabs in vacuum, at 0 K, with the film strained to the substrate. Indices are on the axes of each space group's standard setting. Each crystal was relaxed beforehand in r²SCAN+rVV10 in VASP. The learned potential PET-MAD ranked its faces and endings, and with D3 chose the arrangement, and but for magnetic metals and some other magnets set the film's thinning and inner displacements and each slab's far face, which DFT holds as they are. r²SCAN+rVV10 in our DFT code (PAW, 480 eV, dipole correction) relaxed up to 6 Å on each side of the interface, and the same atoms of each slab alone, for up to three pairs of endings. The values are those of the pair with the highest work of separation less the cost of its two cuts, which is the potential's less what the bare slabs gain in DFT.", "check_against_measurements": {"summary": "The works were compared with published values for 30 pairs. The 6 pairs of solid elements, whose values rest on estimated surface energies, were 0.27 J/m² off (root mean square), but the 24 of a metal on a carbide, nitride or boride, mostly measured as liquid drops and then raised by 28% (the median by which the solid metals' calculated surface energies exceed their liquids' measured surface tensions), were 1.3 J/m² too high on average, and their differences hardly beat predicting none (1.15 against 1.26 J/m²). The work functions of 41 faces, nearly all of elements, were 0.31 eV off, and 0.11 eV too low on average. Works between other compounds, and the distance, are unchecked. About a fifth of the library was added after this comparison: most of its magnets, ordered alloys and semimetals, every crystal of over 24 atoms, and those with Pr, Nd or a noble gas.", "properties": {"work of separation": {"bar": "missed, with an error in a change of 1.18 J/m², against a bar of 0.45 and 1.44 for predicting no change", "least_change_taken_as_resolved": "1.45 J/m²"}, "contact potential": {"bar": "missed, with an error in a change of 0.41 eV, against a bar of 0.30 and 0.82 for predicting no change", "least_change_taken_as_resolved": "0.45 eV"}}}, "warnings": ["Nothing tests how far the two crystals would react in time, or whether this interface could be grown. Other faces, endings or oxygen contents can give very different values."], "caution": "Some of these results are doubtful; see the notes after them.", "substrate": {"formula": "ZrSi2", "space_group": "Cmcm", "lattice_lengths_A": [3.682, 14.811, 3.664], "face": "(001)", "cells_in_the_ending": 1, "outer_planes_before_relaxing": "ZrSi₂, ZrSi₂ at 1.8 Å", "on_the_relaxed_bare_face": "each element's outermost atom lies at a depth of 0.0 Å for Si and 0.2 Å for Zr", "bare_work_function_eV": 4.42}, "film": {"formula": "As", "space_group": "R-3m", "lattice_lengths_A": [3.765, 3.765, 10.711], "face": "(0001)", "cells_in_the_ending": 1, "outer_planes_before_relaxing": "As, As at 1.3 Å", "note": "The lattice lengths are the unstrained crystal's, and the bare levels the strained film's.", "bare_work_function_eV": 4.31}, "fit": "7 cells of As(0001) on 3 of ZrSi₂(001), with [1-210] along [100], in 81.8 Å² and 119 atoms; the film is strained by −2.2% and −2.7% in the plane and +5.4% along its normal", "values": {"work_of_separation_J_per_m2": 0.8, "shortest_distance_across_A": 2.42, "contact_potential_eV": -0.11}, "standard_errors": {}, "definitions": {"work_of_separation_J_per_m2": "The energy to part the interface into two relaxed slabs, with the film still strained.", "shortest_distance_across_A": "The shortest distance between an atom of the substrate and one of the film.", "contact_potential_eV": "The film's work function less the substrate's, on the bare faces that join."}, "search": ["the learned potential PET-MAD, with D3's dispersion, relaxed 32 placings, and has a work of separation of 0.97 J/m² for this one", "ZrSi₂ ends, before relaxing and in one cell of its face, in ZrSi₂, ZrSi₂ at 1.8 Å", "As ends, before relaxing and in one cell of its face, in As, As at 1.3 Å"], "other_endings": [], "bonding": "shortest distance across 2.42 Å (As–Si, the film's atom first); contacts within 1.17 times their covalent radii and 0.7 Å of both atoms' shortest: As–Si 6.1 per nm² at 2.42–2.66 Å, As–Zr 7.3 per nm² at 2.74–3.18 Å", "structure": {"cell_A": [[3.682, 0.0, 0.0], [-1.841, 22.217, 0.0], [0.0, 0.0, 40.32]], "symbols": "Zr Si Si Zr Si Si Zr Si Si Zr Si Si Zr Si Si Zr Si Si Zr Si Si Zr Si Si Zr Si Si Zr Si Si Zr Si Si Zr Si Si Zr Si Si Zr Si Si Zr Si Si Zr Si Si Zr Si Si Zr Si Si Zr Si Si Zr Si Si Zr Si Si As As As As As As As As As As As As As As As As As As As As As As As As As As As As As As As As As As As As As As As As As As As As As As As As As As As As As As As As", "substrate_atoms": 63, "positions_from_the_learned_potential_A": [[0.0, 16.35, 6.95], [0.0, 21.69, 6.71], [1.84, 18.43, 7.02], [1.84, 20.67, 8.63], [1.84, 15.54, 8.7], [0.0, 18.51, 8.66], [0.0, 16.38, 10.54], [0.0, 21.41, 10.52], [1.84, 18.52, 10.56], [1.84, 20.65, 12.36], [1.84, 15.58, 12.36], [-0.0, 18.52, 12.36], [0.0, 16.37, 14.18], [0.01, 21.42, 14.21], [1.85, 18.51, 14.19], [1.85, 20.66, 16.1], [1.84, 15.56, 16.04], [-0.03, 18.44, 16.1], [-0.01, 16.18, 17.91], [0.04, 21.67, 17.98], [1.81, 18.43, 17.73], [0.0, 1.54, 6.95], [0.0, 6.88, 6.71], [1.84, 3.62, 7.02], [1.84, 5.86, 8.63], [1.84, 0.73, 8.7], [0.0, 3.7, 8.66], [0.0, 1.57, 10.54], [0.0, 6.6, 10.52], [1.84, 3.71, 10.56], [1.84, 5.84, 12.36], [1.84, 0.77, 12.36], [-0.0, 3.7, 12.36], [0.0, 1.57, 14.15], [-0.02, 6.66, 14.21], [1.85, 3.72, 14.17], [1.79, 5.9, 16.04], [1.86, 0.78, 15.97], [-0.04, 3.74, 16.03], [0.04, 1.54, 17.73], [-0.1, 6.75, 17.95], [1.83, 3.68, 17.71], [1.84, 8.95, 6.95], [1.84, 14.29, 6.71], [0.0, 11.03, 7.02], [0.0, 13.27, 8.63], [0.0, 8.13, 8.7], [1.84, 11.11, 8.66], [1.84, 8.97, 10.54], [1.84, 14.01, 10.52], [0.0, 11.12, 10.56], [0.0, 13.25, 12.36], [0.0, 8.18, 12.36], [1.84, 11.11, 12.36], [1.84, 8.96, 14.19], [1.85, 14.05, 14.18], [0.01, 11.1, 14.14], [0.02, 13.27, 15.98], [0.0, 8.21, 16.1], [1.87, 11.12, 15.95], [1.89, 9.1, 17.93], [1.87, 14.05, 17.97], [0.04, 11.11, 17.6], [0.39, 18.62, 33.61], [-1.45, 17.56, 32.28], [0.39, 16.5, 29.32], [0.38, 18.62, 28.0], [2.22, 17.56, 25.55], [0.37, 16.5, 24.23], [0.49, 18.6, 21.52], [-1.37, 17.54, 20.17], [2.23, 15.44, 33.61], [0.39, 14.39, 32.28], [2.23, 13.33, 29.32], [2.23, 15.44, 28.0], [0.38, 14.38, 25.55], [2.22, 13.34, 24.2], [2.13, 15.56, 21.9], [0.27, 14.75, 20.43], [0.39, 12.27, 33.61], [2.23, 11.21, 32.28], [0.39, 10.15, 29.32], [0.38, 12.27, 28.0], [2.22, 11.21, 25.55], [0.38, 10.15, 24.22], [0.11, 12.36, 21.06], [1.95, 11.97, 19.38], [2.23, 9.09, 33.61], [0.39, 8.04, 32.28], [2.23, 6.98, 29.32], [2.23, 9.1, 28.0], [0.38, 8.03, 25.55], [2.23, 6.98, 24.21], [2.59, 9.33, 21.1], [0.7, 8.0, 20.16], [0.39, 5.92, 33.61], [2.23, 4.86, 32.28], [0.39, 3.8, 29.32], [0.38, 5.92, 28.0], [2.22, 4.86, 25.55], [0.38, 3.81, 24.22], [0.76, 5.83, 21.37], [2.56, 4.76, 20.02], [2.23, 2.75, 33.61], [0.39, 1.69, 32.28], [2.23, 0.63, 29.32], [2.23, 2.75, 28.0], [0.38, 1.69, 25.55], [2.22, 0.64, 24.23], [2.28, 2.83, 21.64], [0.42, 1.67, 20.44], [-1.45, 21.79, 33.61], [0.39, 20.73, 32.28], [-1.46, 19.67, 29.32], [-1.46, 21.79, 28.0], [0.38, 20.73, 25.55], [-1.44, 19.66, 24.22], [-1.47, 21.74, 21.68], [0.36, 20.74, 20.32]], "relaxed_positions_A": [[0.0, 16.35, 6.95], [0.0, 21.69, 6.71], [1.84, 18.43, 7.02], [1.84, 20.67, 8.63], [1.84, 15.54, 8.7], [0.0, 18.51, 8.66], [0.0, 16.38, 10.54], [0.0, 21.41, 10.52], [1.84, 18.52, 10.56], [1.84, 20.65, 12.36], [1.84, 15.58, 12.36], [0.0, 18.52, 12.36], [0.01, 16.36, 14.19], [0.01, 21.45, 14.21], [1.85, 18.52, 14.24], [1.86, 20.69, 16.11], [1.86, 15.59, 16.06], [0.02, 18.46, 16.12], [0.02, 16.18, 17.93], [0.02, 21.65, 18.0], [1.86, 18.45, 17.78], [0.0, 1.54, 6.95], [0.0, 6.88, 6.71], [1.84, 3.62, 7.02], [1.84, 5.86, 8.63], [1.84, 0.73, 8.7], [0.0, 3.7, 8.66], [0.0, 1.57, 10.54], [0.0, 6.6, 10.52], [1.84, 3.71, 10.56], [1.84, 5.84, 12.36], [1.84, 0.77, 12.36], [0.0, 3.7, 12.36], [0.01, 1.56, 14.17], [0.01, 6.67, 14.24], [1.84, 3.71, 14.2], [1.85, 5.89, 16.09], [1.85, 0.77, 16.0], [0.01, 3.72, 16.07], [0.02, 1.52, 17.79], [0.02, 6.76, 17.93], [1.84, 3.64, 17.76], [1.84, 8.95, 6.95], [1.84, 14.29, 6.71], [0.0, 11.03, 7.02], [0.0, 13.27, 8.63], [0.0, 8.13, 8.7], [1.84, 11.11, 8.66], [1.84, 8.97, 10.54], [1.84, 14.01, 10.52], [0.0, 11.12, 10.56], [0.0, 13.25, 12.36], [0.0, 8.18, 12.36], [1.84, 11.11, 12.36], [1.85, 8.96, 14.18], [1.85, 14.09, 14.19], [0.01, 11.12, 14.15], [0.02, 13.31, 15.98], [0.02, 8.25, 16.06], [1.87, 11.15, 15.91], [1.87, 9.16, 17.86], [1.87, 14.1, 17.99], [0.03, 11.13, 17.56], [0.18, 18.49, 33.65], [-1.66, 17.43, 32.32], [0.18, 16.37, 29.36], [0.18, 18.49, 28.04], [2.02, 17.43, 25.59], [0.18, 16.38, 24.28], [0.15, 18.42, 21.64], [-1.7, 17.47, 20.04], [2.02, 15.31, 33.65], [0.18, 14.26, 32.32], [2.02, 13.2, 29.36], [2.02, 15.32, 28.04], [0.18, 14.25, 25.59], [2.02, 13.24, 24.21], [1.95, 15.46, 22.03], [0.1, 14.68, 20.56], [0.18, 12.14, 33.65], [2.02, 11.08, 32.32], [0.18, 10.02, 29.36], [0.18, 12.14, 28.04], [2.02, 11.08, 25.59], [0.18, 10.02, 24.27], [0.07, 12.26, 21.05], [1.91, 11.98, 19.32], [2.02, 8.97, 33.65], [0.18, 7.91, 32.32], [2.02, 6.85, 29.36], [2.02, 8.97, 28.04], [0.18, 7.91, 25.59], [2.02, 6.86, 24.27], [1.94, 9.1, 20.7], [0.1, 7.54, 20.22], [0.18, 5.79, 33.65], [2.02, 4.74, 32.32], [0.18, 3.68, 29.36], [0.18, 5.79, 28.04], [2.02, 4.73, 25.59], [0.18, 3.7, 24.25], [0.19, 5.52, 21.86], [2.02, 4.52, 20.47], [2.02, 2.62, 33.65], [0.18, 1.56, 32.32], [2.02, 0.5, 29.36], [2.02, 2.62, 28.04], [0.18, 1.56, 25.59], [2.02, 0.49, 24.3], [2.01, 2.5, 21.83], [0.17, 1.46, 20.53], [-1.66, 21.66, 33.65], [0.18, 20.61, 32.32], [-1.66, 19.55, 29.36], [-1.66, 21.66, 28.04], [0.18, 20.6, 25.59], [-1.66, 19.52, 24.24], [-1.68, 21.52, 21.7], [0.16, 20.54, 20.36]], "largest_force_eV_per_A": 0.045}, "notes_on_the_results": {"warnings": ["As has few states at its Fermi level, which its faces, strain or doping can therefore move, and it's calculated without spin–orbit coupling.", "The joined cell has rearranged, moving an atom of As in As by 1.5 Å, and another search could end elsewhere."]}, "run_times": ["structure search with the learned potential PET-MAD and D3 (119 atoms): 142 s on 16 vCPUs (AMD EPYC).", "r²SCAN+rVV10 relaxation of a slab in our DFT code, 3 runs (56 to 119 atoms): 59 to 847 s each on 16 vCPUs (Intel Xeon).", "r²SCAN+rVV10 single point of a slab in our DFT code (119 atoms): 447 s on 60 vCPUs (Intel Xeon).", "r²SCAN+rVV10 single point of a slab in our DFT code, 2 runs (56 to 63 atoms): 248 to 329 s each on 16 vCPUs (Intel Xeon)."]}